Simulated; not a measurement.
{"formula": "BiMnVO5", "space_group": "P-1", "property": "shifts of the vibrations at Γ with pressure", "method": {"name": "harmonic modes at Γ, from force constants by displacements in r²SCAN+U, in cells with 2% less and more volume, with the shape and atoms relaxed, in the same magnetic order", "program": "The DFT code, with our own scripts for the modes and their slopes", "known_error": "We haven't tested a magnet's slopes against measurement, but in 14 insulators without moments, half of 62 measured slopes, all under 10 cm⁻¹ per GPa, were met within 0.4."}, "notes": ["A Grüneisen parameter is −d ln ν/d ln V, and a slope is that times the frequency over the bulk modulus, both at zero pressure and 0 K.", "In our tests, two codes' Grüneisen parameters differed by up to 0.15 for lines above 170 cm⁻¹, and mostly by up to 0.4 for those from 90 to 150, and none under 90 was compared. For a line near 90 cm⁻¹ that pressure softens fast, they were −5.9 and −4.4.", "Polar modes are taken at their transverse frequencies.", "The cell's angles change too, so the axes' changes needn't add up to the volume's.", "The vibrations are calculated without spin–orbit coupling, which can shift them with such heavy atoms.", "The remaining notes are on the crystal's structure and ground state.", "In our tests on oxides, the gap in r²SCAN with a U missed measured ones by 0.5 eV on average, and was about as often too wide as too narrow.", "r²SCAN+U can choose the wrong magnetic order, or give one to a crystal that really has none."], "structure": {"cell": {"a": 5.371, "b": 6.926, "c": 7.005, "alpha": 109.93, "beta": 107.81, "gamma": 96.54}, "sites": [["Bi", "2i", 0.0987, 0.2582, 0.0351], ["Mn", "2i", 0.3275, 0.868, 0.7252], ["V", "2i", 0.341, 0.3195, 0.6152], ["O", "2i", 0.0916, 0.2828, 0.3714], ["O", "2i", 0.2229, 0.1602, 0.7293], ["O", "2i", 0.2636, 0.9994, 0.0506], ["O", "2i", 0.3818, 0.7438, 0.4253], ["O", "2i", 0.4311, 0.5851, 0.7892]], "relaxed_in": "r²SCAN+U (U = 1.7 eV on Mn and 1 eV on V)", "starting_structure": "a calculated one from the Materials Project"}, "values": {"highest_mode_slope_cm-1_per_GPa": -3.9, "highest_mode_gruneisen_parameter": -0.23, "least_gruneisen_parameter_of_modes_from_50_cm-1": -0.25, "modes": [{"frequency_cm-1": 61, "symmetry": "Ag", "allowed_in": "Raman", "gruneisen_parameter": 0.8, "slope_cm-1_per_GPa": 1.0, "kinetic_energy_and_motion": "Bi 82%"}, {"frequency_cm-1": 86, "symmetry": "Ag", "allowed_in": "Raman", "gruneisen_parameter": 0.1, "slope_cm-1_per_GPa": 0.1, "kinetic_energy_and_motion": "Bi 94%"}, {"frequency_cm-1": 102, "symmetry": "Au", "allowed_in": "infrared", "gruneisen_parameter": 0.4, "slope_cm-1_per_GPa": 0.8, "kinetic_energy_and_motion": "Bi 41%, O 31%, V 15%"}, {"frequency_cm-1": 113, "symmetry": "Ag", "allowed_in": "Raman", "gruneisen_parameter": 1.2, "slope_cm-1_per_GPa": 2.7, "kinetic_energy_and_motion": "O 47%, V 36%; shifts VO₄ groups"}, {"frequency_cm-1": 113, "symmetry": "Au", "allowed_in": "infrared", "gruneisen_parameter": 1.3, "slope_cm-1_per_GPa": 2.9, "kinetic_energy_and_motion": "Bi 39%, Mn 28%, O 23%"}, {"frequency_cm-1": 119, "symmetry": "Ag", "allowed_in": "Raman", "gruneisen_parameter": 0.1, "slope_cm-1_per_GPa": 0.2, "kinetic_energy_and_motion": "O 32%, Bi 27%, Mn 27%"}, {"frequency_cm-1": 133, "symmetry": "Ag", "allowed_in": "Raman", "gruneisen_parameter": 0.6, "slope_cm-1_per_GPa": 1.4, "kinetic_energy_and_motion": "Mn 52%, O 23%"}, {"frequency_cm-1": 134, "symmetry": "Au", "allowed_in": "infrared", "gruneisen_parameter": 0.2, "slope_cm-1_per_GPa": 0.5, "kinetic_energy_and_motion": "O 37%, Bi 31%, V 24%"}, {"frequency_cm-1": 147, "symmetry": "Ag", "allowed_in": "Raman", "gruneisen_parameter": 1.2, "slope_cm-1_per_GPa": 3.6, "kinetic_energy_and_motion": "O 64%, V 19%"}, {"frequency_cm-1": 162, "symmetry": "Au", "allowed_in": "infrared", "gruneisen_parameter": 1.0, "slope_cm-1_per_GPa": 3.2, "kinetic_energy_and_motion": "O 51%, Mn 41%"}, {"frequency_cm-1": 174, "symmetry": "Ag", "allowed_in": "Raman", "gruneisen_parameter": 0.82, "slope_cm-1_per_GPa": 2.8, "kinetic_energy_and_motion": "Bi 40%, O 34%, Mn 16%"}, {"frequency_cm-1": 184, "symmetry": "Ag", "allowed_in": "Raman", "gruneisen_parameter": 0.75, "slope_cm-1_per_GPa": 2.7, "kinetic_energy_and_motion": "Mn 47%, O 40%"}, {"frequency_cm-1": 191, "symmetry": "Au", "allowed_in": "infrared", "gruneisen_parameter": 0.51, "slope_cm-1_per_GPa": 1.9, "kinetic_energy_and_motion": "O 43%, Mn 33%, V 19%"}, {"frequency_cm-1": 204, "symmetry": "Au", "allowed_in": "infrared", "gruneisen_parameter": -0.14, "slope_cm-1_per_GPa": -0.6, "kinetic_energy_and_motion": "O 60%, Mn 32%"}, {"frequency_cm-1": 204, "symmetry": "Ag", "allowed_in": "Raman", "gruneisen_parameter": 1.07, "slope_cm-1_per_GPa": 4.3, "kinetic_energy_and_motion": "Mn 41%, O 40%, V 16%"}, {"frequency_cm-1": 218, "symmetry": "Au", "allowed_in": "infrared", "gruneisen_parameter": 0.93, "slope_cm-1_per_GPa": 4.0, "kinetic_energy_and_motion": "O 64%, Mn 29%"}, {"frequency_cm-1": 226, "symmetry": "Ag", "allowed_in": "Raman", "gruneisen_parameter": 0.5, "slope_cm-1_per_GPa": 2.2, "kinetic_energy_and_motion": "O 63%, Mn 24%"}, {"frequency_cm-1": 234, "symmetry": "Ag", "allowed_in": "Raman", "gruneisen_parameter": 0.94, "slope_cm-1_per_GPa": 4.3, "kinetic_energy_and_motion": "O 53%, Mn 28%"}, {"frequency_cm-1": 236, "symmetry": "Au", "allowed_in": "infrared", "gruneisen_parameter": 1.22, "slope_cm-1_per_GPa": 5.7, "kinetic_energy_and_motion": "O 59%, Mn 34%"}, {"frequency_cm-1": 251, "symmetry": "Au", "allowed_in": "infrared", "gruneisen_parameter": 0.75, "slope_cm-1_per_GPa": 3.7, "kinetic_energy_and_motion": "O 61%, Mn 24%"}, {"frequency_cm-1": 255, "symmetry": "Ag", "allowed_in": "Raman", "gruneisen_parameter": 0.82, "slope_cm-1_per_GPa": 4.1, "kinetic_energy_and_motion": "O 74%, Mn 18%; stretches Mn–O"}, {"frequency_cm-1": 284, "symmetry": "Au", "allowed_in": "infrared", "gruneisen_parameter": 0.24, "slope_cm-1_per_GPa": 1.3, "kinetic_energy_and_motion": "O 92%; stretches Mn–O"}, {"frequency_cm-1": 307, "symmetry": "Ag", "allowed_in": "Raman", "gruneisen_parameter": 0.61, "slope_cm-1_per_GPa": 3.7, "kinetic_energy_and_motion": "O 86%; stretches Mn–O"}, {"frequency_cm-1": 317, "symmetry": "Au", "allowed_in": "infrared", "gruneisen_parameter": 0.35, "slope_cm-1_per_GPa": 2.2, "kinetic_energy_and_motion": "O 85%; bends VO₄ groups"}, {"frequency_cm-1": 337, "symmetry": "Ag", "allowed_in": "Raman", "gruneisen_parameter": 0.16, "slope_cm-1_per_GPa": 1.1, "kinetic_energy_and_motion": "O 98%; bends VO₄ groups"}, {"frequency_cm-1": 355, "symmetry": "Au", "allowed_in": "infrared", "gruneisen_parameter": 0.13, "slope_cm-1_per_GPa": 0.9, "kinetic_energy_and_motion": "O 92%; bends VO₄ groups"}, {"frequency_cm-1": 357, "symmetry": "Ag", "allowed_in": "Raman", "gruneisen_parameter": 0.23, "slope_cm-1_per_GPa": 1.6, "kinetic_energy_and_motion": "O 84%; bends VO₄ groups"}, {"frequency_cm-1": 372, "symmetry": "Au", "allowed_in": "infrared", "gruneisen_parameter": 0.89, "slope_cm-1_per_GPa": 6.5, "kinetic_energy_and_motion": "O 95%; bends VO₄ groups"}, {"frequency_cm-1": 379, "symmetry": "Ag", "allowed_in": "Raman", "gruneisen_parameter": 0.25, "slope_cm-1_per_GPa": 1.9, "kinetic_energy_and_motion": "O 89%; bends VO₄ groups"}, {"frequency_cm-1": 381, "symmetry": "Au", "allowed_in": "infrared", "gruneisen_parameter": 0.26, "slope_cm-1_per_GPa": 2.0, "kinetic_energy_and_motion": "O 79%, V 20%; bends VO₄ groups"}, {"frequency_cm-1": 387, "symmetry": "Ag", "allowed_in": "Raman", "gruneisen_parameter": 0.38, "slope_cm-1_per_GPa": 2.9, "kinetic_energy_and_motion": "O 87%; bends VO₄ groups"}, {"frequency_cm-1": 391, "symmetry": "Au", "allowed_in": "infrared", "gruneisen_parameter": 0.09, "slope_cm-1_per_GPa": 0.7, "kinetic_energy_and_motion": "O 85%; bends VO₄ groups"}, {"frequency_cm-1": 415, "symmetry": "Ag", "allowed_in": "Raman", "gruneisen_parameter": 0.48, "slope_cm-1_per_GPa": 3.9, "kinetic_energy_and_motion": "O 93%; bends VO₄ groups"}, {"frequency_cm-1": 431, "symmetry": "Au", "allowed_in": "infrared", "gruneisen_parameter": 1.15, "slope_cm-1_per_GPa": 9.8, "kinetic_energy_and_motion": "O 92%; stretches Mn–O and Bi–O"}, {"frequency_cm-1": 461, "symmetry": "Ag", "allowed_in": "Raman", "gruneisen_parameter": 0.48, "slope_cm-1_per_GPa": 4.3, "kinetic_energy_and_motion": "O 97%; stretches Bi–O"}, {"frequency_cm-1": 504, "symmetry": "Au", "allowed_in": "infrared", "gruneisen_parameter": -0.1, "slope_cm-1_per_GPa": -1.0, "kinetic_energy_and_motion": "O 88%; stretches Bi–O"}, {"frequency_cm-1": 562, "symmetry": "Ag", "allowed_in": "Raman", "gruneisen_parameter": 0.68, "slope_cm-1_per_GPa": 7.6, "kinetic_energy_and_motion": "O 97%; stretches Bi–O and Mn–O"}, {"frequency_cm-1": 728, "symmetry": "Ag", "allowed_in": "Raman", "gruneisen_parameter": 0.52, "slope_cm-1_per_GPa": 7.5, "kinetic_energy_and_motion": "O 61%, V 39%; stretches V–O antisymmetrically"}, {"frequency_cm-1": 744, "symmetry": "Au", "allowed_in": "infrared", "gruneisen_parameter": 0.42, "slope_cm-1_per_GPa": 6.2, "kinetic_energy_and_motion": "O 64%, V 35%; stretches V–O antisymmetrically"}, {"frequency_cm-1": 749, "symmetry": "Ag", "allowed_in": "Raman", "gruneisen_parameter": 0.57, "slope_cm-1_per_GPa": 8.4, "kinetic_energy_and_motion": "O 64%, V 35%; stretches V–O antisymmetrically"}, {"frequency_cm-1": 786, "symmetry": "Au", "allowed_in": "infrared", "gruneisen_parameter": 0.5, "slope_cm-1_per_GPa": 7.7, "kinetic_energy_and_motion": "O 71%, V 28%; stretches V–O antisymmetrically"}, {"frequency_cm-1": 800, "symmetry": "Au", "allowed_in": "infrared", "gruneisen_parameter": 0.33, "slope_cm-1_per_GPa": 5.1, "kinetic_energy_and_motion": "O 85%; stretches V–O"}, {"frequency_cm-1": 810, "symmetry": "Ag", "allowed_in": "Raman", "gruneisen_parameter": 0.3, "slope_cm-1_per_GPa": 4.8, "kinetic_energy_and_motion": "O 86%; stretches V–O"}, {"frequency_cm-1": 862, "symmetry": "Ag", "allowed_in": "Raman", "gruneisen_parameter": -0.25, "slope_cm-1_per_GPa": -4.3, "kinetic_energy_and_motion": "O 80%, V 20%; stretches V–O"}, {"frequency_cm-1": 867, "symmetry": "Au", "allowed_in": "infrared", "gruneisen_parameter": -0.23, "slope_cm-1_per_GPa": -3.9, "kinetic_energy_and_motion": "O 81%, V 19%; stretches V–O"}], "bulk_modulus_GPa": 51, "percent_change_of_axes_for_1_percent_of_volume": {"a": 0.33, "b": 0.29, "c": 0.35}}, "ground_state": {"method": "r²SCAN+U", "program": "dft", "energy_above_hull_meV_per_atom": 0, "magnetic_order": "antiferromagnetic"}, "notes_on_the_results": {"notes": ["A separate calculation of its harmonic spectrum, by frozen waves, found no imaginary mode at its own wavevectors."]}, "run_times": {"this_property": ["r²SCAN+U relaxation in a fixed cell, 9 runs (32 atoms, 96 k-points, spin-polarised): from 64 s (3 steps) to 2.0 min (7 steps) on 16 vCPUs (AMD EPYC), summing to 15 min.", "r²SCAN+U finite-difference Γ-point phonons with their ground state, 3 runs (32 atoms, 36 k-points, spin-polarised): 15 to 43 min each on 16 vCPUs, summing to 79 min.", "Together these used 25 vCPU-hours."]}}